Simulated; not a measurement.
{"property": "capture of carriers at a defect's level", "host": "α-Al₂O₃", "formula": "Al2O3", "space_group": "R-3c", "defect": "Mg on a site of Al next to Si on a site of Al", "symbol": "Mg_Al–Si_Al", "level": "(0/-1)", "method": "Every value is calculated by DFT, and not measured, in our plane-wave PAW DFT code. Each is under its method's name: the screened hybrid HSE06; DD-r²SCAN, which is r²SCAN with a share of 1/ε∞ = 0.322 of unscreened exact exchange; the middle-range hybrid HISS; or plain r²SCAN, whose gap is too narrow. The cell has 190 sites, on r²SCAN's lattice, with one mean-value k-point and smooth cutoffs centred on 510 eV (HSE06 and HISS) and 540 eV (DD-r²SCAN and r²SCAN). Each charge's start came from a search of many sites, shapes and spins in r²SCAN and HSE06, on an earlier build. HSE06 relaxed those starts. To find two states that a downhill path joins, one charge's structure is then given the other charge and relaxed. Each method relaxed both states at those spins, and followed each along the line through the minima, with closed shells kept unpolarised. Lower electronic states were searched for at both minima's structures, and not at the other points. The points take a looser SCF tolerance than the default, which moved a test's energy by under 0.2 meV. Where the carrier leaves its orbital on the defect, the difference of the two curves is extended as a straight line. Levels have Kumagai and Oba's correction (Phys. Rev. B 89, 195205), and count from that method's own band edges. The ions beyond the cell are added, as a second vibration that a point charge displaces, to the relaxation energies, Huang–Rhys factors, light, barriers and cross-sections. Cross-sections follow Alkauskas, Yan and Van de Walle (Phys. Rev. B 90, 075202), on each method's anharmonic curves. All take HSE06's electron–phonon coupling with the bands within 26 meV of the edge, uncorrected for the cell's charge, and a point charge's Sommerfeld factor at HSE06's harmonic mean mass. That analysis is by our own code. There is no spin–orbit coupling, dispersion term, vibrational entropy or narrowing of the gap by vibrations.", "lab_check": {"result": "This kind missed most of the marks that were set before it was compared with measurements. Only its levels passed. The figures are HSE06's, mostly for Si, Ge and GaN, and no gate oxide or silicon nitride was checked.", "levels": "Passed in HSE06 and DD-r²SCAN, and missed in the other two. 55 of 57 were found, and missed by 0.13 eV on average (10% of the gap), and by up to 0.67. DD-r²SCAN's missed by 0.13, HISS's by 0.18 and r²SCAN's by 0.28. Differences within a host missed by 0.14 eV, which is 90% of their mean size, though those over 0.2 eV had the right sign in 93% of pairs. The only three in oxides (Ga₂O₃ and ZnO) were all about 0.4 eV too shallow (34 to 71% of their depth). HSE06's gaps of GaN and AlN are 8% too narrow, and the other hybrids' 5 to 16% too wide. Oxides' gaps may be further off.", "relaxation_energies": "Missed. 20 were too large by 0.17 eV on average (53% of the measured mean), as an offset and not a factor, and the other hybrids' were larger still. In GaN about 0.07 eV of that comes from how the measured ones are defined. Changes within a host were good to 28%, and those over 0.1 eV had the right sign in 96% of pairs. Ten phonon energies were 37% too low, largely as they leave out the ions beyond the cell.", "light": "Missed. All 16 energies were too low, by 0.45 eV on average (17%; DD-r²SCAN's missed by 12% and HISS's by 11%) and by up to 1.3 in ZnO, though changes over 0.2 eV within a host all had the right sign. Ten widths in GaN were within 11% on average, but their order was unreliable.", "cross_sections": "Missed badly. 30 of 44 got a value. The 16 that release under three times their relaxation energy were off by a median factor of 10, and by up to 10⁵. The other 14 were off by a median factor of about 6,000, and by up to 10¹⁰ or more, nearly all too low, as were all 7 at attractive centres.", "barriers": "Missed. The cross-sections' own had a value for only 11, which missed by 0.02 eV on average, or as much as their size. Of the 16 classical barriers on the curves, 8 were under 0.1 eV, and the rest were 0.12 to 2.3 eV. So a high barrier or a small cross-section here doesn't show that the real capture is slow."}, "known_error": "A random sample, of 69 levels of 25 defects, was repeated in HSE06 in a cell about twice as large, at one k-point. In gaps over 2 eV the levels moved by 0.3% of the gap on average, the relaxation energies by 1.5% of their mean and the barriers by 5% of theirs. In narrower gaps those were 1.3%, 7% and 27%, the last mostly in a few cases. Cross-sections typically moved under twofold, but at worst by over 10⁵ (in Ge). By the later, fuller set of those repeats, about one in nine distances between the minima, and one in seven Huang–Rhys factors, moved by 10% or more. Searching 26 crossings in all coordinates changed their barriers by about 20% of their mean, and lowered 5 by over 0.1 eV. In a small cell, VASP's HSE06 repeated 172 sums of the two relaxation energies to 0.3% of their mean in the wider gaps, and to 0.5% in the narrower. In one more it ended in another electronic state, and was 55% higher. A barrier that rests on an extended curve is rough. Searching 61 defects again, with three times the random moves, found a lower state at 7 of their 183 stable charges (4%).", "definitions": "Q is the mass-weighted distance along the straight line from the higher charge's minimum (x = 0) to the lower's (x = 1). A charge's relaxation energy is its energy at the other's structure above its own minimum. Its phonon energy is from the cell's curvature along Q about that minimum, and its Huang–Rhys factor counts the phonons in its relaxation. A barrier on the curves is the least classical energy at which the two states meet, with the carrier at its band's edge. Tunnelling or a crossing off the line can make a real activation energy far lower, and a repulsive centre's field adds to it. Marcus's is (released − λ)²/4λ, for the mean relaxation energy λ, where the two are within twofold. A capture is inverted if it releases more than the final charge's relaxation energy. Light's energies are vertical ones, between the level and that band's edge. They're given where they lie in the gap and both charges keep the carrier on the defect, and don't show that it glows. A width is at half height, for a Gaussian. It takes one vibration along the line for all those in the cell, and so is narrower than they would give wherever soft and stiff ones both take part. A cross-section is for direct capture by many phonons alone, into one final structure, and is the coefficient over √(3kT/m), with the density-of-states mass. It leaves out capture through excited or hydrogen-like states, other vibrations, Auger capture and light, so a real one can be far larger. The carrier is taken to be in its band, though many oxides trap holes by themselves. A host's atom between the sites, with an empty site beside it, has sometimes just swung aside by about 1 Å, with its bonds whole. A small v is a vacancy.", "notes_with_values_in_HSE06_unless_they_name_another_method": ["Some of these results are doubtful; see the notes after them."], "band_gap_eV": {"HSE06": 8.11, "DD-r²SCAN": 10.15, "HISS": 9.45, "r²SCAN": 7.15}, "level_above_valence_band_eV": {"HSE06": 7.95, "DD-r²SCAN": 8.99, "HISS": 8.68, "r²SCAN": 7.06}, "distance_between_the_minima_u½Å": {"HSE06": 2.99, "DD-r²SCAN": 3.28, "HISS": 3.25, "r²SCAN": 2.97}, "longest_move_of_an_atom_Å": {"HSE06": 0.32, "DD-r²SCAN": 0.37, "HISS": 0.36, "r²SCAN": 0.32}, "part_of_each_relaxation_energy_from_ions_beyond_the_cell_eV": 0.39, "states": [{"charge": 0, "net_spin_μB": 0, "structure_in_HSE06": "One Si lies on a 6-fold site of Al, with 6 O at 1.71 to 1.89 Å. One Mg lies on a 6-fold site of Al, with 6 O at 1.95 to 2.09 Å. Those two atoms are 3.22 Å apart.", "relaxation_energy_eV": {"HSE06": 2.87, "DD-r²SCAN": 3.11, "HISS": 3.14, "r²SCAN": 2.79}, "phonon_energy_meV": {"HSE06": 62, "DD-r²SCAN": 61, "HISS": 61, "r²SCAN": 61}, "Huang_Rhys_factor": {"HSE06": 44.0, "DD-r²SCAN": 48.0, "HISS": 48.0, "r²SCAN": 43.0}}, {"charge": -1, "net_spin_μB": 1, "structure_in_HSE06": "One Si lies on a 6-fold site of Al, with 3 O at 1.68 to 1.73 Å. One Mg lies on a 6-fold site of Al, with 6 O at 1.94 to 2.09 Å. Those two atoms are 3.11 Å apart.", "relaxation_is_a_rough_one_from_an_extended_curve_in": "HSE06, DD-r²SCAN, HISS and r²SCAN", "relaxation_energy_eV": {"HSE06": 2.28, "DD-r²SCAN": 3.04, "HISS": 3.03, "r²SCAN": 2.15}, "phonon_energy_meV": {"HSE06": 46, "DD-r²SCAN": 46, "HISS": 46, "r²SCAN": 46}, "Huang_Rhys_factor": {"HSE06": 45.0, "DD-r²SCAN": 61.0, "HISS": 61.0, "r²SCAN": 42.0}}], "electron_capture": {"reaction": "Mg_Al–Si_Al(0) + e⁻ → Mg_Al–Si_Al(-1)", "centre": "neutral", "energy_released_eV": {"HSE06": 0.16, "DD-r²SCAN": 1.16, "HISS": 0.76, "r²SCAN": 0.09}, "barrier_rests_on_an_extended_curve_in": "HSE06, DD-r²SCAN, HISS and r²SCAN", "Marcus's_barrier_eV": {"HSE06": 0.57, "DD-r²SCAN": 0.3, "HISS": 0.44, "r²SCAN": 0.57}, "absorbed_light_that_frees_the_carrier_eV": {"HSE06": 3.04, "DD-r²SCAN": 4.27, "HISS": 3.9, "r²SCAN": 2.87}, "direct_multiphonon_cross_section_at_300_K_cm²": {"HSE06": 7e-23, "DD-r²SCAN": 1.9e-18, "HISS": 6.2e-21, "r²SCAN": 4.1e-23}, "its_range_among_the_hybrids_in_decades": 4.4, "in_HSE06": {"coupling_eV_per_u½Å": 0.2, "coupling_taken_at": "Mg_Al–Si_Al(-1)", "Sommerfeld_factor_at_300_K": 1.0, "coefficient_at_300_K_cm³_per_s": 1.3e-15, "cross_section_cm²": {"150 K": "under 1e-24", "450 K": 2.9e-20}, "its_activation_energy_near_300_K_eV": 0.43}}, "hole_capture": {"reaction": "Mg_Al–Si_Al(-1) + h⁺ → Mg_Al–Si_Al(0)", "centre": "attractive", "energy_released_eV": {"HSE06": 7.95, "DD-r²SCAN": 8.99, "HISS": 8.68, "r²SCAN": 7.06}, "barrier_on_the_curves_eV": {"HSE06": "over 2.5", "DD-r²SCAN": "over 2.5", "HISS": "over 2.5", "r²SCAN": "over 2.5"}, "Marcus's_barrier_eV": {"HSE06": "over 2.5", "DD-r²SCAN": "over 2.5", "HISS": "over 2.5", "r²SCAN": 2.13}, "emitted_light_eV": {"HSE06": 5.08, "DD-r²SCAN": 5.88, "HISS": 5.55, "r²SCAN": 4.28}, "its_width_at_0_K_eV": {"HSE06": 0.84, "DD-r²SCAN": 0.82, "HISS": 0.83, "r²SCAN": 0.82}, "doubts_on_the_cross_section": "An attractive centre often captures much faster through its hydrogen-like states.", "direct_multiphonon_cross_section_at_300_K_cm²": {"HSE06": "under 1e-24", "DD-r²SCAN": "under 1e-24", "HISS": "under 1e-24", "r²SCAN": "under 1e-24"}, "in_HSE06": {"coupling_eV_per_u½Å": 0.02, "coupling_taken_at": "Mg_Al–Si_Al(-1)", "Sommerfeld_factor_at_300_K": 15.0}}, "agreement_between_methods": {"the_level_lies": {"in the gap's upper half": "HSE06, DD-r²SCAN, HISS and r²SCAN"}, "the_lower_barrier_on_the_curves_is": {"the electron's": "HSE06, DD-r²SCAN, HISS and r²SCAN"}, "the_electron's_capture_is": {"not inverted": "HSE06, DD-r²SCAN, HISS and r²SCAN"}, "the_hole's_capture_is": {"inverted": "HSE06, DD-r²SCAN, HISS and r²SCAN"}, "range_of_λ_among_the_hybrids_as_percent_of_its_mean": 17}, "atoms_in_HSE06": {"orbital_that_takes_the_carrier": "By Löwdin's projections at x = 0.5 and one k-point, which can make like atoms differ, it has 42% on Si1 (mostly s), 7% on O4 (mostly p), 6% on O5 (mostly p) and 6% on O6 (mostly p), and 7% on the half of the atoms that is furthest from the defect.", "bonds_and_near_distances_that_change_most_Å_from_0_to_-1": ["O4–Si1 1.869 → 2.356", "O5–Si1 1.877 → 2.348", "O6–Si1 1.889 → 2.320", "Al1–O2 2.111 → 1.982", "Al2–O4 1.909 → 1.791", "Al3–O5 1.908 → 1.796"], "columns": "atom | place at x = 0, in Å from the defect's middle | move to x = 1, in Å | moments at x = 0 and 1, in μB | Bader charges likewise", "nearest_atoms": ["Si1 | -1.19 -0.69 -0.83 | 0.00 0.00 0.32 | 0.00 0.44 | 3.30 2.49", "Mg1 | 1.19 0.69 0.83 | 0.02 0.03 0.03 | 0.00 0.00 | 1.74 1.74", "O1 | 0.32 -0.86 -0.03 | 0.06 -0.03 0.12 | 0.00 0.05 | -1.70 -1.73", "O2 | -1.89 0.69 0.00 | -0.01 0.05 0.14 | 0.00 0.06 | -1.71 -1.73", "O3 | -2.05 -2.00 0.00 | -0.03 -0.04 0.13 | 0.00 0.05 | -1.71 -1.74", "O4 | -2.60 -0.68 -2.06 | -0.18 -0.04 -0.18 | 0.00 0.10 | -1.71 -1.69", "O5 | -0.48 0.54 -2.06 | 0.05 0.17 -0.17 | 0.00 0.09 | -1.71 -1.69", "O6 | -0.50 -1.92 -2.09 | 0.12 -0.11 -0.13 | 0.00 0.08 | -1.71 -1.69", "O7 | 2.96 0.83 0.03 | 0.00 0.00 0.00 | 0.00 0.00 | -1.72 -1.72", "O8 | 0.19 2.15 0.03 | 0.00 -0.01 -0.01 | 0.00 0.00 | -1.72 -1.72", "O9 | 1.92 -0.62 2.27 | 0.01 0.00 0.02 | 0.00 0.00 | -1.72 -1.72", "O10 | -0.31 0.71 2.28 | 0.00 0.00 0.01 | 0.00 0.00 | -1.72 -1.72", "O11 | 1.96 1.99 2.29 | 0.01 0.00 0.00 | 0.00 0.00 | -1.72 -1.72", "Al1 | -1.14 2.08 1.41 | -0.02 0.00 -0.01 | 0.00 0.01 | 2.59 2.59", "Al2 | -3.56 0.71 -2.95 | -0.02 -0.01 -0.03 | 0.00 0.01 | 2.59 2.58", "Al3 | 1.21 0.69 -2.94 | 0.00 0.02 -0.03 | 0.00 0.01 | 2.59 2.58"]}, "curves_in_HSE06": {"columns": "x | Q in u½Å | the cell's energy in eV above its own minimum, of Mg_Al–Si_Al(0) | of Mg_Al–Si_Al(-1). Brackets mark a point that the curve leaves out, as one charge's electrons are changing their state there or before it, and a dash one that wasn't obtained.", "points": ["-0.66 | -1.97 | 2.644 | (3.220)", "-0.51 | -1.53 | 1.438 | (2.025)", "-0.36 | -1.07 | 0.632 | (1.226)", "-0.21 | -0.62 | 0.196 | (0.793)", "0.00 | 0.00 | 0.000 | (0.585)", "0.25 | 0.75 | 0.217 | (0.680)", "0.50 | 1.50 | 0.766 | 0.507", "0.75 | 2.25 | 1.540 | 0.140", "1.00 | 2.99 | 2.478 | 0.000", "1.25 | 3.75 | 3.563 | 0.142", "1.52 | 4.55 | 4.845 | 0.594", "1.80 | 5.40 | 6.356 | 1.393", "2.11 | 6.30 | 8.144 | 2.594"]}, "host_crystal": {"primitive_cell_Å": ["-4.7596 0.0000 0.0000", "2.3798 -4.1219 0.0000", "-2.3798 1.3740 4.3321"], "supercell_matrix": [[-2, -3, -1], [0, 2, -1], [3, 0, -1]], "nearest_image_Å": 12.7, "means_over_directions_in_r²SCAN": {"optical_permittivity": 3.1, "static_permittivity": 10.1, "mean_longitudinal_optical_phonon_meV": 108}, "masses_of_one_band_and_valley_in_HSE06": {"electron": {"density_of_states": 0.38, "harmonic_mean": 0.38}, "hole": {"density_of_states": 2.1, "harmonic_mean": 0.9}}}, "notes_on_the_results": {"notes_with_values_in_HSE06_unless_they_name_another_method": ["This Mg_Al–Si_Al(0) lies 0.07 eV above the lowest that was found at that charge, and so is metastable. The level between the two charges' lowest states is at 8.03 eV from the valence band's edge.", "Mg_Al–Si_Al(-1) is never the lowest charge (a negative U), by at least 0.69 eV: 0 and -2 are equal at 7.34 eV from the valence band's edge."]}, "run_times": ["HSE06 relaxation and search for lower electronic states in our DFT code, 4 runs (190 atoms): 19 to 26 s each on one H100.", "HSE06 in our DFT code: both charges' relaxations, the points of both curves, and the searches for lower electronic states (190 atoms): 173 s on one H100.", "HSE06 relaxation of the perfect supercell, and band edges in the primitive cell, in our DFT code (190 atoms): 22 s on one H200.", "HSE06 electron–phonon couplings with the band edges in our DFT code (190 atoms): 82 s on one H100.", "DD-r²SCAN in our DFT code: both charges' relaxations, the points of both curves, and the searches for lower electronic states (190 atoms): 263 s on one H100.", "DD-r²SCAN relaxation of the perfect supercell, and band edges in the primitive cell, in our DFT code (190 atoms): 14 s on one H200.", "HISS in our DFT code: both charges' relaxations, the points of both curves, and the searches for lower electronic states (190 atoms): 247 s on one H100.", "HISS relaxation of the perfect supercell, and band edges in the primitive cell, in our DFT code (190 atoms): 28 s on one H200.", "r²SCAN in our DFT code: both charges' relaxations, the points of both curves, and the searches for lower electronic states (190 atoms): 766 s on 32 vCPUs (AMD EPYC 9755).", "r²SCAN relaxation of the perfect supercell, and band edges in the primitive cell, in our DFT code (190 atoms): 12 s on 32 vCPUs (AMD EPYC)."]}